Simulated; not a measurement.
{"formula": "Ba2PtGe", "space_group": "P2_1/m", "property": "relaxed structure and formation energy", "method": {"name": "r²SCAN", "program": "our DFT code", "known_error": "On alloys and other crystals with few anions or none in our tests, it missed measured formation enthalpies by 0.05 eV per atom and volumes by 1.5% on average. Its competing phases and elements may have used any of our builds. Put on one zero, their energies agreed within 0.13 meV per atom in nine of ten, but about one magnetic run in fifty ended in another state."}, "notes": ["A learned potential took the relaxation's first steps, and DFT finished it. No distortion of lower symmetry was looked for, except any that an order of spins or orbitals brings, so the crystal may be unstable against one.", "The values with spin–orbit coupling rest on a further run, with no atom moved. All the others leave it out. In our tests on six compounds, our DFT code and VASP differed by 0.01 eV per atom on average in the coupling's effect on the formation energy.", "The hull is built from a list of measured and predicted phases of these elements, in the same method. Most of those were relaxed by a learned potential and then loosely by DFT, which in a few left the potential's cell as it was.", "In our tests the cohesive energies of 22 transition metals missed by 0.4 eV per atom on average, and a compound carries its elements' errors in proportion.", "A label such as Ba1 counts that element's sites, in the structure's order.", "The formation energy is relative to bcc Ba, fcc Pt and diamond Ge.", "Our list of phases has no other structure of this formula, so none was compared."], "caution": "Some of these results are doubtful; see the notes after them.", "structure": {"cell": {"a": 5.972, "b": 4.704, "c": 9.221, "beta": 100.87}, "sites": [["Ba", "2e", 0.2205, 0.25, 0.4365], ["Ba", "2e", 0.7244, 0.25, 0.9185], ["Pt", "2e", 0.1769, 0.25, 0.7748], ["Ge", "2e", 0.6894, 0.25, 0.2668]], "relaxed_in": "r²SCAN", "before_relaxation": {"source": "a guess, made by putting other elements into a known structure and scaling its cell", "space_group": "P2_1/m", "cell": {"a": 6.096, "b": 4.758, "c": 9.26, "beta": 102.73}, "sites": [["Ba", "2e", 0.2091, 0.25, 0.4275], ["Ba", "2e", 0.7226, 0.25, 0.9277], ["Pt", "2e", 0.175, 0.25, 0.774], ["Ge", "2e", 0.6692, 0.25, 0.2739]]}}, "values": {"formation_energy_eV_per_atom": -0.805, "energy_above_hull_meV_per_atom": 46, "cohesive_energy_eV_per_atom": 4.21, "band_gap_eV": 0.0, "states_at_fermi_level_per_eV_per_atom": 0.21, "unenhanced_sommerfeld_coefficient_mJ_per_K2_per_mol_of_atoms": 0.5, "density_g_per_cm3": 7.08, "volume_Å3_per_atom": 31.8, "magnetic_order": "none", "formation_energy_with_spin_orbit_eV_per_atom": -0.784, "band_gap_with_spin_orbit_eV": 0.0, "states_at_fermi_level_with_spin_orbit_per_eV_per_atom": 0.24, "dimensions_of_bonding": 3, "is_polar": false, "nearest_neighbours_Å": {"Pt–Ge": 2.54, "Ba–Pt": 3.18}, "neighbours": {"Ba1": "3 Pt (1 at 3.18 and 2 at 3.64 Å), 4 Ge (1 at 3.26, 1 at 3.46 and 2 at 3.57 Å) and 6 Ba (2 at 3.87, 2 at 4.07 and 2 at 4.09 Å)", "Ba2": "4 Pt (1 at 3.23, 1 at 3.29 and 2 at 3.64 Å), 3 Ge (1 at 3.26 and 2 at 3.60 Å) and 6 Ba (2 at 4.06 and 4 at 4.09 Å)", "Pt": "2 Ge at 2.54 Å (136° apart) and 7 Ba at 3.18 to 3.64 Å", "Ge": "2 Pt at 2.54 Å (136° apart) and 7 Ba at 3.26 to 3.60 Å"}, "lowest_mixture_of_other_formulas": [{"formula": "BaPtGe", "space_group": "P2_13", "share_of_atoms": 0.5, "formation_energy_eV_per_atom": -1.021, "structure_is_from": "the Materials Project"}, {"formula": "Ba2Ge", "space_group": "Pnma", "share_of_atoms": 0.25, "formation_energy_eV_per_atom": -0.64, "structure_is_from": "the Materials Project"}, {"formula": "Ba2Pt", "space_group": "R-3m", "share_of_atoms": 0.25, "formation_energy_eV_per_atom": -0.723, "structure_is_from": "Alexandria"}], "energy_above_that_mixture_meV_per_atom": 46}, "notes_on_the_results": {"notes": ["The states at the Fermi level are averaged over about 0.1 eV. Its bands overlap so little that this average may be what gives it most of them, so they and the Sommerfeld coefficient are only rough.", "No moments survive from a start with parallel spins.", "It has no gap, as the valence and conduction bands overlap, by at least 0.20 eV.", "With spin–orbit coupling it has no gap, as the valence and conduction bands overlap by at least 0.04 eV. Without it there is none, as they overlap by at least 0.20 eV. The two overlaps come from different k-points, so a change in them needn't all be the coupling's."]}, "run_times": {"relaxation_and_ground_state": ["The learned potential PET-MAD, first guess at the structure, which DFT may not use (8 atoms): 11 s on 4 vCPUs (AMD EPYC).", "Our DFT code, r²SCAN single point, 2 runs (8 atoms): 20 s (144 k-points, light settings) and 33 s (36 k-points, spin-polarised) on 4 vCPUs (Intel Xeon).", "Our DFT code, r²SCAN single point, 2 runs (8 atoms): 7 s (144 k-points, spin-polarised, light settings) and 10 s (378 k-points) on 16 vCPUs (AMD EPYC).", "Our DFT code, r²SCAN relaxation (8 atoms, 150 k-points, 5 steps): 11 s on 16 vCPUs (AMD EPYC).", "Our DFT code, r²SCAN single point with band energies, 2 runs (8 atoms, 196 k-points): 9 s (bands at 48 k-points) and 15 s (bands at 256 k-points) on 16 vCPUs (AMD EPYC).", "Our DFT code, r²SCAN single point with band energies (8 atoms, 196 k-points, bands at 30 k-points): 51 s on 4 vCPUs (Intel Xeon).", "Our DFT code, r²SCAN single point with density of states (8 atoms, 80 k-points, 640-point k-mesh for the density of states): 9 s on 16 vCPUs (AMD EPYC).", "Our DFT code, r²SCAN+SOC single point with density of states (8 atoms, 80 k-points, 640-point k-mesh for the density of states): 28 s on 16 vCPUs (AMD EPYC).", "Our DFT code, r²SCAN+SOC single point with band energies (8 atoms, 80 k-points, bands at 15 k-points): 14 s on 16 vCPUs (AMD EPYC).", "Together these used 35 vCPU-minutes."]}}